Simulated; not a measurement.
{"formula": "InTaVO6", "space_group": "C2/c", "property": "band gap and magnetic moments under pressure", "method": {"name": "r²SCAN+U (U = 1 eV on V), from cells of slightly less and more volume with the shape and atoms relaxed, at 0 K", "program": "dft", "known_error": "In our tests of r²SCAN on nine mostly stiff crystals without moments, the gap's dE/d ln V was on average 1.0 eV from the measured one and its dE/dP 7 meV per GPa, though a soft crystal's error per GPa can be many times that, and those tests say nothing of a magnet's slopes."}, "notes": ["The slopes leave out spin–orbit coupling, which can change them.", "The remaining notes are on the crystal's structure and ground state.", "r²SCAN+U can choose the wrong magnetic order, or give one to a crystal that really has none.", "A U can give moments to a compound with one d electron that really has none, as it does the metal SrVO₃, and VO₂, whose ions really pair.", "With a U, an order of the d orbitals can distort a crystal far more than it really does."], "caution": "Some of these results are doubtful; see the notes after them.", "structure": {"cell": {"a": 5.05, "b": 8.907, "c": 9.199, "beta": 90.53}, "sites": [["In", "4a", 0, 0, 0], ["Ta", "4e", 0, 0.3387, 0.25], ["V", "4e", 0, 0.6657, 0.25], ["O", "8f", 0.1472, 0.4976, 0.6336], ["O", "8f", 0.1728, 0.1757, 0.6338], ["O", "8f", 0.1885, 0.1759, 0.1384]], "relaxed_in": "r²SCAN+U (U = 1 eV on V)", "starting_structure": "a calculated one from the Alexandria database"}, "values": {"gap_slope_with_pressure_meV_per_GPa": -6.2, "gap_slope_with_log_volume_eV": 1.08, "least_direct_gap_slope_with_log_volume_eV": 0.91, "log_moment_slope_with_log_volume": 0.36, "hydrostatic_bulk_modulus_GPa": 175}, "ground_state": {"method": "r²SCAN+U", "program": "dft", "energy_above_hull_meV_per_atom": 55, "band_gap_eV": 1.06, "band_gap_with_spin_orbit_eV": 1.06, "magnetic_order": "ferromagnetic"}, "notes_on_the_results": {"notes": ["With 2% less and more volume (steps of 0.02 in ln V), and the shape and atoms relaxed, in the same magnetic order, the pressure changes by +3.68 and −3.33 GPa, which is a bulk modulus of 175 GPa. Each 1% of volume changes a by 0.19%, b by 0.25% and c by 0.57%, and the angles too.", "The r²SCAN+U gap changes by −22 meV when squeezed and by +22 meV when stretched, so dE/d ln V is 1.08 eV and dE/dP is −6.2 meV per GPa.", "The least direct gap changes by −18 meV when squeezed and by +19 meV when stretched, so its dE/d ln V is 0.91 eV and its dE/dP is −5.2 meV per GPa.", "The integral of the spin density's size, which is 0.13 μB per atom, changes by −0.72% when squeezed and by +0.74% when stretched, so d ln m/d ln V is 0.36. The net moment doesn't change.", "A slope of under 1 eV in the volume is within the method's error, so even its sign is unsure.", "The remaining notes are on the crystal's structure and ground state.", "The crystal's relaxation began in space group P-31c with 18 atoms in the primitive cell, and didn't keep that symmetry."]}, "run_times": {"this_property": ["r²SCAN+U relaxation in a fixed cell, 7 runs (18 atoms, 180 k-points, spin-polarised): from 17 s (1 step) to 73 s (6 steps) on 16 vCPUs (AMD EPYC), summing to 5.5 min.", "r²SCAN+U single point with band energies, 3 runs (18 atoms, 180 k-points, bands at 47 k-points, spin-polarised): 21 to 23 s each on 16 vCPUs, summing to 65 s.", "Together these used 1.8 vCPU-hours."]}}